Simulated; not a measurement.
{"material": "amorphous Sr₀.₇Y₀.₃O₁.₁₅ on GaN", "family": "amorphous insulators on GaN and silicon carbide", "design": {"channel": "GaN", "host": "Sr", "guest": "Y", "share": 0.3, "nitrogen": 0}, "what": "one cell of amorphous Sr₀.₇Y₀.₃O₁.₁₅", "formula": "Sr33Y14O54", "method": "Quenched from the melt with the learned potential PET-MAD, which also gave the vibrations, and relaxed with its cell in r²SCAN (our DFT code). The gap with vibrations is from one snapshot, so its difference from the gap at rest is noisy. A gap is at Γ. It passes over one filled level for every 20 anions, and up to as many empty ones that are spread over fewer than ten atoms. Our DFT code is version 0.2.0, and VASP is version 6.6.1, in our patched build r10. PET-MAD gives forces in two ways, as the gradient of its energy and by a quicker direct prediction, which needn't agree with it. This cell was quenched with the gradient, and the glasses in the method's own check against measurements with the direct forces. The optical permittivity is from r²SCAN in VASP.", "check_against_measurements": {"summary": "Barriers for holes were compared with 18 photoemission values from three groups, mostly of simple oxides on GaN. A change of insulator within one group's values was 0.63 eV off, against 1.03 eV for predicting no change, but among the metal oxides alone it was hardly better than predicting no change. Barriers for electrons failed the same check (1.6 eV off, no better than no change), and oxynitrides, the interface's own dipole and the other properties are unchecked.", "properties": {"barrier for holes": {"bar": "missed, with an error in a change of 0.63 eV, where 0.5 was allowed and predicting no change gives 1.03", "least_change_taken_as_resolved": "0.65 eV"}}, "failed": {"barrier for electrons": "an error in a change of 1.63 eV, against a bar of 0.50 and 1.60 for predicting no change"}}, "known_limit": "Against 12 measured cases on GaN and SiC, ten of this method's conduction edges were within about 0.8 eV, as often high as low. MgO's was about 3 eV too low, and that of an oxide of Al and Ti 1.5 eV too high. So a change in the barrier for electrons between insulators was no better than predicting none.", "caveats": ["By our own rule, a cell is partly crystallised if its cations' strongest Bragg peak is over half a perfect crystal's. Glassy ones have 0.15 to 0.4 of it, and some lie between.", "The hybrid's gaps of these glasses can miss those of real films by about 2 eV either way. Silica's is 9.9 eV against a measured 8.9 (Afanas'ev and Stesmans, 2000), and MgO's barriers on GaN are 2.3 eV for holes and 0.1 for electrons, against a measured 1.2 and 2.8 (Supardan and colleagues, 2019)."], "quench_ps": 13.8, "partly_crystallised": false, "density_g_cm3": 4.295, "optical_permittivity_zz": 3.324, "gap_ev": {"r2scan": 2.694, "hse06": 3.61, "dielectric_dependent_pbe0": 4.756, "dielectric_dependent_pbe0_with_vibrations": 4.558}, "cations": {"Sr": {"anions_around": 5.242, "median_bond_angstrom": 2.493}, "Y": {"anions_around": 5.143, "median_bond_angstrom": 2.237}}, "largest_force_left_ev_angstrom": 0.058, "structure_from_learned_potential": {"lattice_angstrom": [[12.452, 0.0, 0.0], [0.0, 12.452, 0.0], [0.0, 0.0, 12.452]], "sites_fractional": [["O", 0.8275, 0.1879, 0.5581], ["Sr", 0.1831, 0.2037, 0.1016], ["Sr", 0.5575, 0.5791, 0.6819], ["Y", 0.4858, 0.2048, 0.3935], ["Sr", 0.6869, 0.3014, 0.1933], ["O", 0.1663, 0.0185, 0.1774], ["O", 0.9162, 0.756, 0.4896], ["Sr", 0.2798, 0.6275, 0.0608], ["O", 0.5775, 0.69, 0.8564], ["O", 0.4885, 0.0146, 0.6701], ["Sr", 0.2916, 0.3777, 0.8694], ["O", 0.165, 0.7538, 0.6351], ["O", 0.0684, 0.2694, 0.4915], ["O", 0.7078, 0.7183, 0.6455], ["Y", 0.4557, 0.0704, 0.8336], ["Sr", 0.4829, 0.3014, 0.693], ["O", 0.8219, 0.2976, 0.321], ["O", 0.3987, 0.7842, 0.3949], ["Sr", 0.018, 0.105, 0.5804], ["O", 0.6105, 0.1821, 0.8183], ["O", 0.3542, 0.2076, 0.1942], ["Sr", 0.1926, 0.8631, 0.8098], ["O", 0.3397, 0.2602, 0.4844], ["Y", 0.1597, 0.1487, 0.819], ["O", 0.7131, 0.9563, 0.4898], ["O", 0.394, 0.0434, 0.3808], ["Y", 0.0429, 0.7038, 0.0133], ["O", 0.0311, 0.5208, 0.3689], ["O", 0.7427, 0.2294, 0.0249], ["O", 0.5649, 0.872, 0.2155], ["Sr", 0.3048, 0.9562, 0.0354], ["Sr", 0.705, 0.061, 0.9504], ["Sr", 0.5408, 0.8227, 0.0058], ["O", 0.5374, 0.3561, 0.3174], ["Y", 0.3005, 0.7125, 0.5174], ["O", 0.9042, 0.035, 0.9842], ["O", 0.8491, 0.3582, 0.8415], ["Sr", 0.6739, 0.0978, 0.6445], ["O", 0.0043, 0.8414, 0.8931], ["Sr", 0.7056, 0.3584, 0.4723], ["Y", 0.6901, 0.3361, 0.8975], ["O", 0.1846, 0.8183, 0.0288], ["O", 0.7722, 0.6614, 0.2592], ["O", 0.4659, 0.6701, 0.0771], ["Sr", 0.7596, 0.8459, 0.1926], ["Sr", 0.3218, 0.0654, 0.5747], ["O", 0.6239, 0.1314, 0.2941], ["Y", 0.801, 0.855, 0.5952], ["Sr", 0.9322, 0.2238, 0.9605], ["Sr", 0.538, 0.9203, 0.4077], ["O", 0.3374, 0.1968, 0.7979], ["Sr", 0.788, 0.1127, 0.3893], ["Sr", 0.017, 0.5798, 0.5535], ["O", 0.8987, 0.6022, 0.975], ["Sr", 0.7735, 0.7312, 0.8479], ["O", 0.9537, 0.9298, 0.6387], ["O", 0.2458, 0.5496, 0.4921], ["Sr", 0.4122, 0.3878, 0.1737], ["Y", 0.9833, 0.3524, 0.3609], ["O", 0.5187, 0.0258, 0.9976], ["O", 0.5768, 0.2292, 0.5379], ["O", 0.0888, 0.282, 0.2447], ["O", 0.6602, 0.4682, 0.0486], ["Sr", 0.5006, 0.6829, 0.2609], ["Sr", 0.9173, 0.3299, 0.6594], ["O", 0.0808, 0.4636, 0.6976], ["O", 0.3844, 0.9055, 0.8617], ["Sr", 0.7541, 0.6187, 0.4699], ["O", 0.1226, 0.2951, 0.931], ["Sr", 0.206, 0.1702, 0.3526], ["Sr", 0.5114, 0.8275, 0.7277], ["Y", 0.9308, 0.9767, 0.8132], ["Sr", 0.4919, 0.0616, 0.1837], ["Sr", 0.0157, 0.4667, 0.8793], ["Sr", 0.2091, 0.3742, 0.5758], ["O", 0.9537, 0.8196, 0.1417], ["O", 0.3831, 0.4666, 0.0009], ["O", 0.859, 0.4676, 0.5319], ["Y", 0.1863, 0.5808, 0.3188], ["Sr", 0.2467, 0.9052, 0.3174], ["O", 0.1766, 0.027, 0.6967], ["O", 0.4005, 0.6959, 0.6548], ["Sr", 0.2391, 0.5946, 0.7333], ["O", 0.1509, 0.7467, 0.396], ["O", 0.1127, 0.6301, 0.1671], ["O", 0.1556, 0.6019, 0.9096], ["O", 0.9852, 0.1476, 0.7761], ["Sr", 0.4252, 0.4608, 0.445], ["Y", 0.7731, 0.5992, 0.0931], ["O", 0.5932, 0.5212, 0.5026], ["O", 0.3502, 0.5423, 0.2704], ["O", 0.1607, 0.0431, 0.9487], ["Y", 0.0449, 0.9475, 0.0622], ["O", 0.7623, 0.9314, 0.7773], ["O", 0.1463, 0.9945, 0.4584], ["Sr", 0.9711, 0.7026, 0.2947], ["Y", 0.5298, 0.5505, 0.9571], ["Y", 0.0695, 0.8505, 0.5296], ["O", 0.3514, 0.4397, 0.6959], ["O", 0.57, 0.4374, 0.8185], ["O", 0.7187, 0.7509, 0.0361]]}, "structure_after_r2scan": {"lattice_angstrom": [[12.285, 0.013, 0.166], [0.013, 12.661, -0.007], [0.166, -0.007, 12.432]], "sites_fractional": [["O", 0.8295, 0.1913, 0.5549], ["Sr", 0.181, 0.1996, 0.1042], ["Sr", 0.5476, 0.5762, 0.685], ["Y", 0.4873, 0.2061, 0.3941], ["Sr", 0.6889, 0.3007, 0.1946], ["O", 0.1654, 0.0155, 0.176], ["O", 0.9156, 0.7546, 0.493], ["Sr", 0.2802, 0.6281, 0.06], ["O", 0.5752, 0.6871, 0.8538], ["O", 0.4912, 0.0135, 0.6672], ["Sr", 0.2926, 0.3786, 0.8731], ["O", 0.1624, 0.7554, 0.6351], ["O", 0.0683, 0.2728, 0.4987], ["O", 0.7006, 0.7208, 0.6404], ["Y", 0.4554, 0.0696, 0.83], ["Sr", 0.4841, 0.303, 0.6935], ["O", 0.825, 0.2991, 0.321], ["O", 0.4039, 0.7902, 0.3975], ["Sr", 0.0169, 0.1047, 0.5826], ["O", 0.609, 0.1828, 0.8164], ["O", 0.3532, 0.2092, 0.1945], ["Sr", 0.1983, 0.864, 0.8065], ["O", 0.3392, 0.2624, 0.4845], ["Y", 0.1603, 0.1464, 0.8195], ["O", 0.7183, 0.9591, 0.4872], ["O", 0.3941, 0.0474, 0.3794], ["Y", 0.0438, 0.7038, 0.0122], ["O", 0.0323, 0.5221, 0.3695], ["O", 0.7375, 0.2271, 0.0241], ["O", 0.5618, 0.877, 0.2081], ["Sr", 0.3075, 0.9534, 0.034], ["Sr", 0.7012, 0.063, 0.947], ["Sr", 0.54, 0.8219, 0.0005], ["O", 0.5367, 0.3545, 0.3173], ["Y", 0.3011, 0.7152, 0.5176], ["O", 0.901, 0.0292, 0.9874], ["O", 0.8495, 0.3547, 0.8439], ["Sr", 0.6767, 0.0988, 0.6411], ["O", 0.0066, 0.8395, 0.8926], ["Sr", 0.7082, 0.3562, 0.4745], ["Y", 0.6869, 0.3346, 0.8989], ["O", 0.1862, 0.8171, 0.0246], ["O", 0.7663, 0.6652, 0.2597], ["O", 0.4662, 0.6722, 0.0768], ["Sr", 0.7593, 0.8457, 0.1816], ["Sr", 0.3255, 0.0659, 0.5743], ["O", 0.6265, 0.1308, 0.2933], ["Y", 0.7983, 0.8555, 0.5944], ["Sr", 0.9298, 0.2174, 0.9573], ["Sr", 0.5426, 0.9273, 0.4017], ["O", 0.3379, 0.1973, 0.7961], ["Sr", 0.7939, 0.115, 0.3854], ["Sr", 0.0169, 0.5811, 0.5538], ["O", 0.8999, 0.6017, 0.9758], ["Sr", 0.7717, 0.7258, 0.8456], ["O", 0.951, 0.931, 0.6385], ["O", 0.244, 0.5538, 0.4954], ["Sr", 0.4093, 0.3885, 0.1765], ["Y", 0.9848, 0.3555, 0.3673], ["O", 0.5151, 0.0258, 0.9946], ["O", 0.5774, 0.2264, 0.5376], ["O", 0.0935, 0.2831, 0.2518], ["O", 0.661, 0.4671, 0.0485], ["Sr", 0.5043, 0.6887, 0.2585], ["Sr", 0.9186, 0.332, 0.6587], ["O", 0.0762, 0.4665, 0.6993], ["O", 0.388, 0.906, 0.8585], ["Sr", 0.7519, 0.6168, 0.472], ["O", 0.1214, 0.2902, 0.9309], ["Sr", 0.2089, 0.1732, 0.357], ["Sr", 0.5165, 0.8265, 0.7221], ["Y", 0.9291, 0.9709, 0.8147], ["Sr", 0.4915, 0.0661, 0.1811], ["Sr", 0.0134, 0.4638, 0.8846], ["Sr", 0.2094, 0.3776, 0.5785], ["O", 0.9536, 0.818, 0.1409], ["O", 0.3831, 0.4673, 0.0045], ["O", 0.8608, 0.4656, 0.5309], ["Y", 0.188, 0.5859, 0.3205], ["Sr", 0.2483, 0.9089, 0.3184], ["O", 0.1799, 0.0259, 0.6976], ["O", 0.3965, 0.6988, 0.6568], ["Sr", 0.2343, 0.595, 0.7322], ["O", 0.1535, 0.7488, 0.3958], ["O", 0.1131, 0.6333, 0.1687], ["O", 0.1564, 0.5962, 0.9122], ["O", 0.9828, 0.1403, 0.7791], ["Sr", 0.4261, 0.4619, 0.444], ["Y", 0.772, 0.5964, 0.0953], ["O", 0.5935, 0.5152, 0.5075], ["O", 0.355, 0.5463, 0.2734], ["O", 0.1634, 0.0414, 0.948], ["Y", 0.0463, 0.9441, 0.0595], ["O", 0.7589, 0.9241, 0.7806], ["O", 0.1429, 0.9942, 0.4587], ["Sr", 0.9693, 0.704, 0.2952], ["Y", 0.5316, 0.551, 0.9598], ["Y", 0.0679, 0.8501, 0.5298], ["O", 0.352, 0.4428, 0.6973], ["O", 0.5688, 0.4368, 0.8216], ["O", 0.7153, 0.7414, 0.0339]]}, "run_times": ["r²SCAN and HSE06 on the channel's crystal in our DFT code (4 atoms): 11 s on 16 vCPUs (Intel Xeon).", "melt and quench of the insulator on the channel with PET-MAD, 10 runs (278 atoms): 696 to 3,234 s each on 16 vCPUs (AMD EPYC, Intel Xeon).", "r²SCAN relaxation of the stack in our DFT code, 10 runs (368 atoms): 458 to 1,152 s each on 16 vCPUs (Intel Xeon).", "melt, quench and vibrations of the glass with PET-MAD, on its energy's gradient, 6 runs (101 atoms): 2,826 to 2,893 s each on 4 vCPUs (AMD EPYC).", "r²SCAN relaxation of the glass in our DFT code, 6 runs (101 atoms): 146 to 767 s each on 16 vCPUs (AMD EPYC, Intel Xeon).", "levels of the glass in our DFT code, once with HSE06 and twice with dielectric-dependent PBE0, 6 runs (101 atoms): 266 to 1,046 s each on 16 vCPUs (AMD EPYC, Intel Xeon)."]}